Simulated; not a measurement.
{"material": "amorphous Fe₆₈B₁₆Ni₁₂Mo₂Si₂", "nominal_atomic_percent": {"B": 16.0, "Fe": 68.0, "Mo": 2.0, "Ni": 12.0, "Si": 2.0}, "how_its_cells_were_made": "The learned potential PET-OMat-S 1.0 cooled 4 melts of about 100 atoms (starting temperature 2700 to 3300 K) at 74 to 90 K/ps, with its pressure corrected to DFT's, to 45% of their starting temperature, and then to 300 K in a few ps. VASP, in r²SCAN at one k-point, with collinear spin from a ferromagnetic start, then relaxed each glass's atoms and volume at 0 K. So fast a quench leaves more disorder than a real glass has, and the composition may really crystallise or unmix.", "cell": "Number 4 of 4. One cell's values scatter about the glass's.", "atoms_in_the_cell": {"B": 16, "Fe": 68, "Mo": 2, "Ni": 12, "Si": 2}, "structure": {"method": "A learned potential's quench, relaxed in r²SCAN by VASP.", "cubic_cell_side_angstrom": 10.265, "positions_angstrom": {"B": [[7.99, 0.29, 3.05], [8.44, 4.24, 3.99], [9.35, 4.92, 8.18], [3.44, 8.11, 8.14], [3.78, 8.23, 4.69], [1.89, 6.68, 0.24], [2.3, 8.0, 3.92], [0.98, 2.14, 9.45], [4.98, 8.83, 0.69], [6.8, 5.27, 1.15], [6.57, 8.91, 5.7], [5.62, 2.51, 0.65], [1.13, 1.2, 3.63], [8.18, 7.8, 10.02], [3.95, 4.34, 8.38], [2.56, 0.22, 1.16]], "Fe": [[0.11, 7.79, 0.26], [6.93, 7.93, 7.94], [4.94, 1.34, 6.99], [9.12, 3.86, 5.91], [7.06, 2.56, 6.44], [8.58, 8.34, 6.18], [2.82, 8.81, 10.21], [2.66, 2.54, 7.53], [1.11, 9.55, 2.45], [9.1, 1.36, 9.78], [2.33, 3.82, 9.73], [9.98, 2.66, 4.07], [3.67, 9.1, 2.52], [7.69, 5.51, 7.04], [4.96, 4.84, 0.05], [0.43, 9.18, 6.55], [6.23, 9.63, 2.28], [7.3, 1.44, 1.31], [6.84, 9.54, 10.04], [0.5, 3.42, 7.74], [0.6, 5.21, 1.29], [7.18, 0.42, 4.96], [5.1, 5.67, 2.66], [1.54, 3.83, 5.49], [3.23, 6.2, 9.16], [0.1, 5.1, 3.7], [6.47, 4.51, 4.92], [3.13, 1.87, 5.13], [2.46, 7.57, 6.21], [8.68, 6.21, 4.89], [0.75, 0.68, 8.15], [6.69, 1.55, 9.07], [1.26, 2.12, 1.28], [2.31, 5.83, 4.23], [4.8, 8.42, 6.56], [7.32, 3.63, 10.26], [3.05, 1.15, 2.88], [7.77, 8.53, 3.84], [6.96, 5.92, 9.33], [7.53, 5.81, 2.95], [9.19, 6.99, 8.35], [9.58, 1.21, 2.17], [6.56, 7.41, 1.2], [4.75, 10.14, 4.83], [9.08, 9.34, 8.76], [8.72, 9.35, 1.35], [4.78, 9.89, 8.77], [8.85, 3.7, 1.95], [2.47, 5.21, 7.17], [6.04, 3.91, 8.08], [6.55, 6.93, 5.52], [9.47, 7.2, 2.49], [4.69, 0.59, 0.71], [0.28, 5.98, 6.45], [6.87, 10.18, 7.33], [2.89, 5.04, 1.72], [1.65, 7.17, 2.2], [4.37, 3.85, 6.25], [2.11, 9.85, 4.71], [9.72, 10.22, 4.36], [4.09, 3.84, 3.75], [9.91, 3.63, 10.06], [1.35, 7.88, 8.41], [0.34, 7.79, 4.52], [0.9, 1.47, 5.87], [0.69, 10.14, 0.11], [4.52, 2.49, 9.17], [5.03, 6.07, 7.47]], "Mo": [[2.8, 10.12, 7.18], [8.98, 1.04, 6.78]], "Ni": [[3.96, 7.04, 1.12], [8.7, 5.89, 0.57], [6.2, 3.65, 2.22], [8.38, 3.21, 8.2], [5.36, 1.5, 2.83], [0.76, 5.61, 9.08], [5.09, 7.61, 9.35], [3.76, 2.88, 1.37], [1.87, 3.35, 3.15], [7.61, 2.38, 3.73], [2.7, 1.11, 9.63], [4.39, 6.16, 5.13]], "Si": [[5.49, 2.25, 4.85], [5.52, 7.77, 3.56]]}}, "density": {"method": "The volume that VASP's r²SCAN gave after the learned potential's quench.", "known_error": "Against 31 measured amorphous metals it was 3% high on average, and its root-mean-square error in a change was 9%.", "g_per_cm3": 7.56}}